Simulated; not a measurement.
{"material": "GaN with In on 8.33% of the cation sites, as a (0001) film at -2% biaxial strain", "series": ["GaN with 4 X on cation sites, in a cell of 48 formula units, as a film at -2% strain: the element X changes", "GaN with 4 In on cation sites, in a cell of 48 formula units, as a film: the strain changes", "GaN with n In on cation sites, in a cell of 48 formula units, as a film at -2% strain: the number n changes"], "method": "Plane-wave PAW DFT in our DFT code, with static nuclei, in a neutral periodic cell of 48 formula units, Ga44In4N48. Structures were searched with the learned potential PET-MAD, which also proposed the steps, and relaxed on r²SCAN+rVV10's forces at the k-point (¼, ¼, ¼). Values in r²SCAN, PBEsol and LDA are each relaxed again in that functional, on its own lattice, and HSE06's are single points on the r²SCAN+rVV10 structures. Energies, gaps and charges are taken on four k-points that include Γ, after a search for lower electronic states, which also tries spin in the main method, and in the others if the gap is narrow. A gap is between the last filled and the first empty level there, a defect's included. The smooth cutoff is centred at 570 eV, or 510 eV in HSE06. The film is a bulk cell with no surfaces, whose plane is held at this strain from the same composition's stress-free wurtzite phase (positive is tensile). Its height is free. The cations are in one fixed quasi-random arrangement. Coordinations are Hoppe's effective ones, with their weighted bond lengths. The layered structure is the wurtzite's own cell, relaxed with each column's mean buckling held at zero, so it needn't be a minimum. Two cells' levels are lined up by the mean electrostatic potential at their N atoms. There is no vibrational, surface or interface energy.", "known_errors": ["The checks against measurements give mean differences, for r²SCAN+rVV10 unless another method is named. Our marks were set beforehand. A value's is in brackets, and changes between compositions or stresses have to be within 50% of their size, with 80% going the right way.", "The lattice constant a, against AlScN and GaScN films: 0.8% off on 13 values (mark 1%); the changes are 31% off; 9 of 9 go the right way. This met our marks.", "The ratio c/a, against AlScN, AlBN, GaScN and ZnMgO films: 0.9% off on 20 values (mark 1.5%); the changes are 33% off; 12 of 12 go the right way. This met our marks.", "The HSE06 gap, against AlScN, AlBN, AlYN and ZnMgO films: 12% off on 13 values (mark 10%); the changes are 39% off; 7 of 8 go the right way. This missed our marks.", "The dopant's share past which rock salt is lower than wurtzite, against where it first appears in films: 33% off on 4 values (mark 25%). This missed our marks. It's 49% against 35 to 40% in AlScN, 37% against 58% in ZnMgO, and 19% against 30% in AlCrN.", "Other dopants weren't checked, nor the effects of vacancies or strain.", "VASP's r²SCAN+rVV10 differs by 1% on 7 energies (of 339 meV per formula unit on average).", "In undoped crystals, on 33 energies (of 350 meV per formula unit on average), the differences from the RPA are 3% for r²SCAN+rVV10, 5% for r²SCAN, 9% for PBEsol, 6% for LDA and 4% for HSE06.", "A doped cell's stress-free phases are searched twice, the second time harder. So a lower form may remain.", "Another quasi-random arrangement of the dopants changed 36 energies between phases by 5% on average, and 27 meV per formula unit at most."], "energy_over_the_wurtzite_phase_meV_per_formula_unit": {"layered hexagonal (held flat)": {"r²SCAN+rVV10": 666.3, "r²SCAN": 642.6, "PBEsol": 629.1, "LDA": 665.8, "HSE06": 652.2, "methods_agree_on_the_sign": "yes"}}, "lowest_of_these": {"r²SCAN+rVV10": "wurtzite", "r²SCAN": "wurtzite", "PBEsol": "wurtzite", "LDA": "wurtzite", "HSE06": "wurtzite"}, "changes": {"from": "GaN with In on 8.33% of the cation sites, as a (0001) film at 0% biaxial strain", "the layered hexagonal (held flat) phase's energy over the wurtzite phase's, in meV per formula unit": {"r²SCAN+rVV10": 98.1, "r²SCAN": 84.5, "PBEsol": 87.1, "LDA": 95.8, "HSE06": 85.9, "methods_agree_on_the_sign": "yes"}, "the wurtzite phase's gap, in eV": {"r²SCAN+rVV10": 0.05, "r²SCAN": 0.05, "PBEsol": 0.04, "LDA": 0.03, "HSE06": 0.07, "methods_agree_on_the_sign": "too close to tell"}, "the wurtzite phase's last filled and first empty levels, in eV": {"HSE06": [0.06, 0.13]}}, "phases": {"wurtzite": {"search": "PET-MAD relaxed 17 starts, of which 17 kept this phase, and r²SCAN+rVV10 refined 1.", "r²SCAN+rVV10": {"a_A": 3.143, "c_A": 5.272, "c_over_a": 1.678, "mean_u": 0.3715, "least_and_most_buckling_of_a_column_A": [0.6, 0.72], "volume_per_cation_site_A3": 22.54, "by_element": {"Ga": {"coordination": 4.0, "bond_A": 1.929, "bader_charge_e": 1.67}, "In": {"coordination": 4.0, "bond_A": 2.094, "bader_charge_e": 1.58}, "N": {"coordination": 3.9, "bond_A": 1.937, "bader_charge_e": -1.66}}, "mean_stress_in_the_plane_GPa": -9.3}, "r²SCAN": {"a_A": 3.15, "c_A": 5.281}, "PBEsol": {"a_A": 3.148, "c_A": 5.283}, "LDA": {"a_A": 3.118, "c_A": 5.238}, "gap_eV": {"r²SCAN+rVV10": 2.1, "r²SCAN": 2.1, "PBEsol": 1.64, "LDA": 1.85, "HSE06": 3.0}}, "layered hexagonal (held flat)": {"r²SCAN+rVV10": {"a_A": 3.143, "c_A": 5.585, "c_over_a": 1.777, "mean_u": 0.5, "least_and_most_buckling_of_a_column_A": [0.0, 0.0], "volume_per_cation_site_A3": 23.88, "by_element": {"Ga": {"coordination": 3.1, "bond_A": 1.838, "bader_charge_e": 1.66}, "In": {"coordination": 3.5, "bond_A": 2.06, "bader_charge_e": 1.65}, "N": {"coordination": 3.0, "bond_A": 1.844, "bader_charge_e": -1.66}}, "mean_stress_in_the_plane_GPa": -19.9}, "r²SCAN": {"a_A": 3.15, "c_A": 5.719}, "PBEsol": {"a_A": 3.148, "c_A": 5.627}, "LDA": {"a_A": 3.118, "c_A": 5.547}, "gap_eV": {"r²SCAN+rVV10": 2.15, "r²SCAN": 2.08, "PBEsol": 1.65, "LDA": 1.86, "HSE06": 2.99}, "last_filled_and_first_empty_levels'_shifts_from_the_wurtzite_phase_eV": {"HSE06": [-0.29, -0.3]}}}, "r²SCAN+rVV10_structure_of_the_wurtzite_phase": {"cell_A": [[9.428, 0.0, 0.0], [0.0, 10.886, 0.0], [0.0, 0.0, 10.544]], "fractional_positions": {"Ga": "0.9992 0.0013 0.9998; 0.1656 0.2501 0.9995; 0.0011 0.1668 0.2498; 0.1632 0.4163 0.2470; 0.9964 0.9999 0.4993; 0.1628 0.2510 0.4996; 0.0000 0.1670 0.7490; 0.1622 0.4166 0.7537; 0.9986 0.5005 0.9997; 0.1650 0.7498 0.0003; 0.0016 0.6667 0.2496; 0.1637 0.9161 0.2461; 0.9960 0.4992 0.4998; 0.1622 0.7513 0.4990; 0.0007 0.6658 0.7492; 0.1628 0.9161 0.7539; 0.3326 0.0000 0.0001; 0.5006 0.2470 0.0040; 0.3308 0.1686 0.2473; 0.5017 0.4124 0.2471; 0.5041 0.2475 0.4958; 0.3315 0.1651 0.7529; 0.3311 0.5014 0.0049; 0.4990 0.7509 0.9968; 0.3308 0.6709 0.2476; 0.4999 0.9192 0.2462; 0.5020 0.7523 0.5040; 0.3297 0.6714 0.7533; 0.5018 0.9168 0.7538; 0.6680 0.0003 0.9996; 0.8335 0.2494 0.9992; 0.6685 0.1650 0.2495; 0.8357 0.4127 0.2497; 0.6711 0.9985 0.4991; 0.8336 0.2490 0.4992; 0.6682 0.1627 0.7487; 0.8367 0.4156 0.7500; 0.6694 0.4992 0.0010; 0.8358 0.7515 0.9966; 0.8362 0.9193 0.2489; 0.6730 0.4982 0.5013; 0.8358 0.7509 0.5035; 0.6694 0.6690 0.7498; 0.8351 0.9175 0.7499", "In": "0.3327 0.0001 0.5009; 0.5011 0.4140 0.7550; 0.3323 0.5013 0.4967; 0.6670 0.6679 0.2522", "N": "0.0005 0.0028 0.1839; 0.1652 0.2509 0.1834; 0.9990 0.1650 0.4355; 0.1516 0.4119 0.4293; 0.0004 0.0012 0.6851; 0.1671 0.2507 0.6861; 0.9999 0.1670 0.9341; 0.1657 0.4169 0.9387; 0.9980 0.5009 0.1842; 0.1648 0.7499 0.1839; 0.9982 0.6647 0.4356; 0.1523 0.9126 0.4292; 0.9999 0.4997 0.6851; 0.1645 0.7523 0.6849; 0.0005 0.6658 0.9338; 0.1650 0.9164 0.9385; 0.3311 0.0015 0.1866; 0.5006 0.2455 0.1872; 0.3316 0.1802 0.4300; 0.5148 0.4117 0.4317; 0.3316 0.9975 0.7009; 0.4996 0.2354 0.6795; 0.3330 0.1675 0.9378; 0.4989 0.4158 0.9538; 0.3331 0.5009 0.1913; 0.4888 0.7568 0.1784; 0.3336 0.6829 0.4309; 0.5137 0.9124 0.4297; 0.3206 0.5070 0.6953; 0.4992 0.7505 0.6894; 0.3318 0.6671 0.9375; 0.5008 0.9181 0.9375; 0.6685 0.9997 0.1841; 0.8348 0.2475 0.1846; 0.6698 0.1635 0.4344; 0.8342 0.4141 0.4344; 0.6679 0.9970 0.6849; 0.8328 0.2494 0.6850; 0.6666 0.1667 0.9346; 0.8340 0.4155 0.9347; 0.6695 0.4882 0.1826; 0.8462 0.7571 0.1797; 0.6681 0.6661 0.4515; 0.8341 0.9147 0.4345; 0.6793 0.5051 0.6840; 0.8363 0.7520 0.6881; 0.6673 0.6665 0.9366; 0.8338 0.9181 0.9343"}}, "run_times": ["one phase's search with PET-MAD, and its r²SCAN+rVV10 relaxations in our DFT code (96 atoms): 169 s on 4 vCPUs (AMD EPYC).", "one phase's search with PET-MAD, and its r²SCAN+rVV10 relaxations in our DFT code (96 atoms): 137 s on 8 vCPUs (AMD EPYC).", "one phase's r²SCAN+rVV10 relaxations in our DFT code as a clamped film, with starts and steps from PET-MAD (96 atoms): 95 s on 8 vCPUs (Intel Xeon).", "one route's r²SCAN+rVV10 relaxations and elastic bands in our DFT code, with starts and steps from PET-MAD (96 atoms): 1,093 s on 8 vCPUs (AMD EPYC 9755).", "r²SCAN+rVV10 single points in our DFT code, with a search for lower electronic states and Bader charges (96 atoms): 444 s on 8 vCPUs (AMD EPYC 9755).", "the phases, bands and saddle relaxed again in r²SCAN, in our DFT code, with steps from PET-MAD (96 atoms): 1,073 s on 8 vCPUs (AMD EPYC 9755).", "r²SCAN single points in our DFT code, with a search for lower electronic states (96 atoms): 119 s on 8 vCPUs (AMD EPYC 9755).", "the phases, bands and saddle relaxed again in PBEsol, in our DFT code, with steps from PET-MAD (96 atoms): 516 s on 8 vCPUs (AMD EPYC 9755).", "PBEsol single points in our DFT code, with a search for lower electronic states (96 atoms): 66 s on 8 vCPUs (AMD EPYC 9755).", "the phases, bands and saddle relaxed again in LDA, in our DFT code, with steps from PET-MAD (96 atoms): 512 s on 8 vCPUs (AMD EPYC 9755).", "LDA single points in our DFT code, with a search for lower electronic states (96 atoms): 72 s on 8 vCPUs (AMD EPYC 9755).", "HSE06 single points in our DFT code, with a search for lower electronic states (96 atoms): 29 s on one H100."]}